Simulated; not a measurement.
{"formula": "GeF2", "space_group": "P2_12_12_1", "property": "Raman spectrum", "method": {"name": "harmonic modes at Γ, from force constants by displacements in r²SCAN+rVV10, and Born charges and Raman tensors by perturbation theory in r²SCAN, with Placzek's formula for a powder's areas at 532 nm and 300 K, off resonance", "program": "The DFT code, with our own scripts for the modes, their symmetries and their areas", "known_error": "In our tests on 40 insulators, half of 110 measured Raman lines were met within 1.4%, and nine in ten within 7%; the line of largest area was the one that is measured strongest in 8 of 10 crystals (whose spectra we took from memory), and no efficiency was set against a measured one."}, "notes": ["Strongest means of largest area. Widths aren't calculated, and a narrow line may stand taller.", "Only a few kinds of bond are examined in naming a mode's motion, so it may also stretch others.", "The remaining notes are on the crystal's structure and ground state.", "The gap of a halide in r²SCAN+rVV10 is typically 25 to 35% too narrow, by our tests."], "values": {"lines_allowed_by_symmetry": 33, "strongest_line_cm-1": 462, "strongest_line_percent_of_area": 28, "strongest_line_efficiency_1e-9_per_cm_per_sr": 90, "total_efficiency_1e-9_per_cm_per_sr": 320, "lines": [{"frequency_cm-1": 46, "symmetry": "A", "area_percent_of_strongest": null, "kinetic_energy_and_motion": "Ge 64%, F 36%"}, {"frequency_cm-1": 46, "symmetry": "B1", "area_percent_of_strongest": null, "kinetic_energy_and_motion": "Ge 71%, F 29%"}, {"frequency_cm-1": 60, "symmetry": "A", "area_percent_of_strongest": 4, "kinetic_energy_and_motion": "Ge 54%, F 46%"}, {"frequency_cm-1": 78, "symmetry": "B3", "area_percent_of_strongest": 11, "kinetic_energy_and_motion": "F 90%"}, {"frequency_cm-1": 80, "symmetry": "B2", "area_percent_of_strongest": 13, "kinetic_energy_and_motion": "F 83%, Ge 17%"}, {"frequency_cm-1": 96, "symmetry": "A", "area_percent_of_strongest": 22, "kinetic_energy_and_motion": "F 79%, Ge 21%"}, {"frequency_cm-1": 99, "symmetry": "B2", "area_percent_of_strongest": 6, "kinetic_energy_and_motion": "F 58%, Ge 42%"}, {"frequency_cm-1": 105, "symmetry": "A", "area_percent_of_strongest": 2, "kinetic_energy_and_motion": "F 79%, Ge 21%"}, {"frequency_cm-1": 106, "symmetry": "B3", "area_percent_of_strongest": 4, "kinetic_energy_and_motion": "Ge 75%, F 25%"}, {"frequency_cm-1": 111, "symmetry": "B1", "area_percent_of_strongest": 13, "kinetic_energy_and_motion": "F 60%, Ge 40%"}, {"frequency_cm-1": 130, "symmetry": "A", "area_percent_of_strongest": 28, "kinetic_energy_and_motion": "Ge 50%, F 50%"}, {"frequency_cm-1": 132, "symmetry": "B2", "area_percent_of_strongest": 22, "kinetic_energy_and_motion": "Ge 60%, F 40%"}, {"frequency_cm-1": 149, "symmetry": "B1", "area_percent_of_strongest": 31, "kinetic_energy_and_motion": "Ge 58%, F 42%"}, {"frequency_cm-1": 151, "symmetry": "B3", "area_percent_of_strongest": 22, "kinetic_energy_and_motion": "F 53%, Ge 47%"}, {"frequency_cm-1": 171, "symmetry": "B2", "area_percent_of_strongest": 3, "kinetic_energy_and_motion": "F 81%, Ge 19%; stretches Ge–F"}, {"frequency_cm-1": 179, "symmetry": "B1", "area_percent_of_strongest": 3, "kinetic_energy_and_motion": "F 93%"}, {"frequency_cm-1": 198, "symmetry": "B3", "area_percent_of_strongest": 4, "kinetic_energy_and_motion": "F 70%, Ge 30%"}, {"frequency_cm-1": 199, "symmetry": "A", "area_percent_of_strongest": 6, "kinetic_energy_and_motion": "F 63%, Ge 37%"}, {"frequency_cm-1": 212, "symmetry": "B2", "area_percent_of_strongest": 1, "kinetic_energy_and_motion": "F 89%"}, {"frequency_cm-1": 231, "symmetry": "B1", "area_percent_of_strongest": "<1", "kinetic_energy_and_motion": "F 87%"}, {"frequency_cm-1": 234, "symmetry": "B3", "area_percent_of_strongest": "<1", "kinetic_energy_and_motion": "F 89%"}, {"frequency_cm-1": 238, "symmetry": "B2", "area_percent_of_strongest": "<1", "kinetic_energy_and_motion": "F 65%, Ge 35%"}, {"frequency_cm-1": 248, "symmetry": "A", "area_percent_of_strongest": 5, "kinetic_energy_and_motion": "F 97%"}, {"frequency_cm-1": 250, "symmetry": "B3", "area_percent_of_strongest": "<1", "kinetic_energy_and_motion": "F 80%, Ge 20%"}, {"frequency_cm-1": 267, "symmetry": "B1", "area_percent_of_strongest": 1, "kinetic_energy_and_motion": "F 91%"}, {"frequency_cm-1": 347, "symmetry": "A", "area_percent_of_strongest": 27, "kinetic_energy_and_motion": "F 73%, Ge 27%; stretches Ge–F"}, {"frequency_cm-1": 372, "symmetry": "B2", "area_percent_of_strongest": 5, "kinetic_energy_and_motion": "F 72%, Ge 28%; stretches Ge–F"}, {"frequency_cm-1": 398, "symmetry": "B1", "area_percent_of_strongest": 1, "kinetic_energy_and_motion": "F 81%, Ge 19%; stretches Ge–F"}, {"frequency_cm-1": 462, "symmetry": "A", "area_percent_of_strongest": 100, "kinetic_energy_and_motion": "F 77%, Ge 23%; stretches Ge–F"}, {"frequency_cm-1": 476, "symmetry": "B3", "area_percent_of_strongest": 14, "kinetic_energy_and_motion": "F 75%, Ge 25%; stretches Ge–F"}, {"frequency_cm-1": 507, "symmetry": "B3", "area_percent_of_strongest": 1, "kinetic_energy_and_motion": "F 84%, Ge 16%; stretches Ge–F"}, {"frequency_cm-1": 527, "symmetry": "B1", "area_percent_of_strongest": 3, "kinetic_energy_and_motion": "F 83%, Ge 17%; stretches Ge–F"}, {"frequency_cm-1": 549, "symmetry": "B2", "area_percent_of_strongest": 6, "kinetic_energy_and_motion": "F 79%, Ge 21%; stretches Ge–F"}], "optical_modes_by_where_symmetry_allows_them": {"Raman": "9A", "Raman and infrared": "8B1 + 8B2 + 8B3"}, "mean_electronic_permittivity": 3.04}, "structure": {"cell": {"a": 4.458, "b": 5.118, "c": 8.02}, "sites": [["Ge", "4a", 0.2479, 0.0052, 0.1271], ["F", "4a", 0.0399, 0.5886, 0.5275], ["F", "4a", 0.0691, 0.2337, 0.2841]], "relaxed_in": "r²SCAN+rVV10", "starting_structure": "a measured one from the Crystallography Open Database"}, "ground_state": {"method": "r²SCAN+rVV10", "program": "dft", "energy_above_hull_meV_per_atom": 21, "magnetic_order": "none"}, "notes_on_the_results": {"notes": ["Its lines under 50 cm⁻¹ aren't counted among the strongest, in the shares or in the efficiencies. They lie close to the laser's own line, and their areas go nearly as the inverse square of an unsure frequency. As calculated, and in percent of the strongest line above 50 cm⁻¹, those areas are 74 at 46 and 12 at 46 cm⁻¹.", "In the vibration at 462 cm⁻¹, with the largest move of an atom taken as 0.1 Å, the first-order changes of length include −0.02 to +0.13 Å for Ge–F (1.83 to 2.11 Å long, and changing most at 1.83).", "For the three strongest lines above 50 cm⁻¹, the sites with at least 15% of the kinetic energy are: F1 (75%) and Ge (23%) in the A line at 462 cm⁻¹; Ge (58%) and F2 (33%) in the B1 line at 149 cm⁻¹; Ge (50%), F1 (33%) and F2 (16%) in the A line at 130 cm⁻¹. An element's sites are numbered in the structure's order.", "Polar modes are given at their transverse frequencies, with only the Raman area that is scattered within about 15 cm⁻¹ of those. Their longitudinal and oblique waves scatter at other frequencies, up to 595 cm⁻¹, and are left out of the lines, the total and the shares.", "A separate calculation of its harmonic spectrum, by frozen waves, found no imaginary mode at its own wavevectors.", "The remaining notes are on the crystal's structure and ground state.", "Its volume ends 9% smaller than in the measured structure from which it began. The calculation leaves out thermal and zero-point expansion."]}, "run_times": {"this_property": ["r²SCAN+rVV10 finite-difference Γ-point phonons with their ground state (12 atoms, 48 k-points): 40 s on 16 vCPUs (AMD EPYC).", "r²SCAN DFPT permittivity and Born charges with their ground state (12 atoms, 48 k-points, further k-points of its own for the field's response): 9 s on 16 vCPUs (AMD EPYC).", "r²SCAN DFPT Raman tensors and χ⁽²⁾ with their ground state (12 atoms, 24 k-points, 60-point k-mesh for the density and further k-points of its own for the field's response): 46 s on 16 vCPUs (AMD EPYC).", "Together these used 25 vCPU-minutes."]}}